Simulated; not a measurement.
{"formula": "PtI3", "space_group": "C2/c", "property": "point defect", "of": {"defect": "O on I's site", "site": ["I", "8f", 0.1443, 0.0992, 0.1229]}, "method": {"name": "r²SCAN+rVV10 supercell at one k-point, searched from several starting structures in PBEsol, corrected for its size, and set against HSE06's band edges", "program": "VASP 6.6.1, with our DFT code for the band edges and the permittivity, and pydefect 0.10.1 for the correction", "known_error": "Twenty-four acceptors' levels were 0.26 eV from measured ones on average, and mostly too deep; formation energies were 0.5 eV off for Schottky and Frenkel pairs, nearly all in halides, and a like calculation of neutral oxygen vacancies was 0.8 eV off."}, "caution": "Some of these results are doubtful; see the notes after them.", "values": {"host_band_gap_eV": 1.0, "stable_charges": [0, -1], "transition_levels": [{"charges": "0/-1", "above_valence_band_eV": 0.67, "below_conduction_band_eV": 0.33}], "formation_energy_with_fermi_level_at_valence_band_top_eV": {"+1": 2.49, "0": 1.81, "-1": 2.48}, "formation_energy_with_fermi_level_in_mid_gap_eV": 1.81, "growth_for_these_energies": {"chemical_potentials_from_elements_at_0_K_eV": {"O": -1.1, "I": -0.16}, "in_equilibrium_with": ["O₂ gas at 1000 K and 1 bar", "solid Pt₇I₁₅ from our own calculations"]}, "unpaired_electrons": {"0": 1, "-1": 0}, "capture_of_a_carrier": {"charge_before": -1, "captures": "hole", "zero_phonon_line_eV": 0.67, "relaxation_energy_eV": 0.11, "mean_phonon_energy_meV": 21, "huang_rhys_factor": 5.1, "classical_barrier_to_nonradiative_capture_eV": 0.73, "emission_peak_if_radiative_eV": 0.56, "emission_width_at_300_K_eV": 0.18}}, "structure": {"cell": {"a": 6.737, "b": 12.034, "c": 13.333, "beta": 100.94}, "sites": [["Pt", "4c", 0.25, 0.25, 0], ["Pt", "4e", 0, 0.595, 0.25], ["I", "8f", 0.1075, 0.246, 0.6208], ["I", "8f", 0.1314, 0.4348, 0.1382], ["I", "8f", 0.1443, 0.0992, 0.1229]], "relaxed_in": "r²SCAN+rVV10", "starting_structure": "a calculated one from the Materials Project"}, "ground_state": {"method": "r²SCAN+rVV10", "program": "our DFT code", "energy_above_hull_meV_per_atom": 0, "magnetic_order": "none"}, "notes_on_the_results": {"notes": ["Charges from +1 to −1 were calculated, in a supercell of 48 atoms whose images lie 11.8 Å apart. There, at one mean-value k-point, away from Γ, VASP relaxed ten defect structures with PBEsol, and then, with r²SCAN+rVV10, the best at each charge that the defect held. A relaxation stops, often at its first step in the second functional, once it is predicted to gain under 4 meV more in the first or 8 meV in the second, and that gain is counted. One that runs out of steps may have up to 50 meV left. The size correction (after Kumagai and Oba) uses a static permittivity of 10 to 24 by axis, from our DFT code's perturbation theory with r²SCAN. That functional gives this crystal a direct gap of only 0.47 eV, so the permittivity is a rough one, from a coarse k-mesh that avoids the points of high symmetry. Of three sites it is on the one that is lowest at a charge of −1, by 0.18 and 0.83 eV in PBEsol. Its other charges were started only there, and on another site its levels may differ.", "Aligned by the mean electrostatic potential, HSE06's valence-band top lies 0.39 eV below r²SCAN+rVV10's, and its conduction-band bottom 0.16 eV above r²SCAN+rVV10's, whose gap is 0.44 eV with the supercell's settings. These values leave out spin–orbit coupling, which narrows the ground state's gap by 0.05 eV. Unless it is said below, a deep level stays put while those edges move, so its depth changes by that edge's shift.", "At a charge of −1, it has 2 Pt at 2.01 to 2.04 Å, where I had 2 Pt at 2.63 to 2.66 Å, and lies 0.8 Å off the site. At a charge of 0, with one unpaired electron and 69% of the atoms' spin on one O and one Pt, it has 2 Pt at 1.98 to 2.02 Å, where I had 2 Pt at 2.63 to 2.66 Å, and lies 0.9 Å off the site.", "By these energies the crystal can't form from I₂ at 1000 K and 1 bar (−1.06 eV for I), so the growth that needs the least of that gas is taken, whether or not it is the best.", "At a charge of −1 the defect can capture a hole from the valence-band top, which frees 0.67 eV. The atoms then move, by 2.9 amu^½ Å in mass-weighted distance, and give 0.11 eV to phonons, so the emission peaks at 0.56 eV. Of that relaxation, 0.03 eV is the correction for the cell's size, mostly for the ions' polarisation beyond it. The motion and its forces are only those within the cell. By the forces that set off that motion, the phonons' mean energy is 21 meV, and so the Huang–Rhys factor is 5.1. That makes the band 0.11 eV wide at half its height in the cold, and 0.18 eV at 300 K. The two states' parabolas cross 0.73 eV up, which is the classical barrier to capture without light. Any error in HSE06's gap passes into these energies. Stiff modes rule the phonons' mean energy, so the Huang–Rhys factor is a lower bound. In our tests in GaN, this method's emission peaks were 0.15 to 0.9 eV too low.", "At a charge of +1, where it isn't stable, the last carriers may be the band's own, which only so small a cell holds near the defect. Only the nearest neighbours are listed, so longer bonds may be left out.", "The remaining notes are on the crystal's structure and ground state.", "The ground state's band edges weren't searched for again with spin–orbit coupling, so its gap with that may be too wide.", "In r²SCAN+rVV10, a gap as narrow as this crystal's is often half the real one, or less."]}, "run_times": {"this_property": ["Our DFT code, r²SCAN single point (16 atoms, 24 k-points): 19 s on 4 vCPUs (AMD EPYC).", "Our DFT code, r²SCAN single point (16 atoms, 80 k-points): 18 s on 16 vCPUs (AMD EPYC).", "Our DFT code, r²SCAN single point with band energies, 2 runs (16 atoms, 50 k-points): 17 s (bands at 30 k-points) and 24 s (bands at 75 k-points) on 16 vCPUs (AMD EPYC).", "Our DFT code, r²SCAN single point with band energies (16 atoms, 45 k-points, bands at 4 k-points): 29 s on 4 vCPUs (Intel Xeon).", "Our DFT code, HSE06 single point with band energies (16 atoms, 30 k-points, bands at 10 k-points): 8.9 min on 32 vCPUs (Intel Xeon).", "Our DFT code, r²SCAN DFPT permittivity and Born charges with their ground state (16 atoms, 24 k-points): 7.6 min on 16 vCPUs (AMD EPYC).", "Our DFT code, r²SCAN DFPT Γ-point phonons with their ground state (16 atoms, 24 k-points): 2.6 min on 16 vCPUs (Intel Xeon).", "pydefect, finite-size charge corrections, 11 runs: 1 to 2 s each on 4 vCPUs (AMD EPYC), summing to 21 s.", "Its runs, timed or not, include those on the perfect crystal, and any on an element, but not those behind its hull of competing phases."]}}